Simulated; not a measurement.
{"formula": "Ag5AuF6", "space_group": "C2/m", "property": "spin–orbit splittings at the band edges", "method": {"name": "r²SCAN with spin–orbit coupling", "program": "dft", "known_error": "In our tests on 11 semiconductors with no atom heavier than tellurium, r²SCAN's split-off energies were typically 5% under the measured ones (in Carrier and Wei, arXiv:cond-mat/0403409), while its gaps are usually too narrow, and its spin splittings have had only one test against measurement (Sakano et al., arXiv:1205.3005)."}, "notes": ["The bands, and so the gap, were made self-consistent with spin–orbit coupling, with no atom moved.", "The crystal has an inversion, which with time reversal keeps every level twofold, so no band's spins are split.", "Coordinates of k are in the reciprocal axes of the conventional cell.", "The remaining notes are on the crystal's structure and ground state.", "r²SCAN puts Cu's and Ag's filled d levels too high, so such a compound's gap is typically 1 to 2 eV too narrow, and can close."], "values": {"r²SCAN_gap_without_the_coupling_eV": 0.69, "r²SCAN_gap_with_the_coupling_eV": 0.7, "valence_top_at": "zone-boundary point k = (0.5, 0.5, −0.5)", "conduction_bottom_at": "Γ", "valence_spin_splitting_meV": 0, "valence_spin_splitting_coefficient_α_eV_Å": 0, "conduction_spin_splitting_meV": 0, "conduction_spin_splitting_coefficient_α_eV_Å": 0}, "structure": {"cell": {"a": 6.181, "b": 10.077, "c": 5.788, "beta": 95.71}, "sites": [["Ag", "2a", 0, 0, 0], ["Ag", "4g", 0, 0.3627, 0], ["Ag", "4h", 0, 0.2139, 0.5], ["Au", "2d", 0, 0.5, 0.5], ["F", "4i", 0.2139, 0, 0.6352], ["F", "8j", 0.1969, 0.1761, 0.194]], "relaxed_in": "r²SCAN", "starting_structure": "a calculated one from the Alexandria database"}, "ground_state": {"method": "r²SCAN", "program": "dft", "energy_above_hull_meV_per_atom": 44, "magnetic_order": "none"}, "notes_on_the_results": {"notes": ["Without the coupling, neither edge is a threefold level that lies clear of the other bands, so no split-off energy is given."]}, "run_times": {"this_property": ["r²SCAN+SOC single point with band energies (12 atoms, 96 k-points, with a search for the band edges over many further k-points): 21 s on 16 vCPUs (AMD EPYC)."]}}